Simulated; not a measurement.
{"formula": "TlPO3", "space_group": "P2_1/c", "property": "relaxed structure and formation energy", "method": {"name": "r²SCAN", "program": "our DFT code", "known_error": "On oxides and halides in our tests, it missed measured formation enthalpies by 0.07 eV per atom and volumes by 1% on average. Its competing phases and elements may have used any of our builds. Put on one zero, their energies agreed within 0.13 meV per atom in nine of ten, but about one magnetic run in fifty ended in another state."}, "notes": ["A learned potential took the relaxation's first steps, and DFT finished it. No distortion of lower symmetry was looked for, except any that an order of spins or orbitals brings, so the crystal may be unstable against one.", "The values with spin–orbit coupling rest on a further run, with no atom moved. All the others leave it out. In our tests on six compounds, our DFT code and VASP differed by 0.01 eV per atom on average in the coupling's effect on the formation energy.", "The hull is built from a list of measured and predicted phases of these elements, in the same method. Most of those were relaxed by a learned potential and then loosely by DFT, which in a few left the potential's cell as it was.", "Without spin–orbit coupling, which lowers free atoms of Tl, Pb, Bi and Po, the cohesive energy is too high.", "A label such as O1 counts that element's sites, in the structure's order.", "The formation energy is relative to hcp Tl, black P (measured enthalpies usually start from red P or else from white P, which lies higher) and O₂ molecules.", "The gap in r²SCAN is typically 20 to 30% too narrow, by our tests.", "With spin–orbit coupling a gap in r²SCAN is usually too narrow, so it needn't be nearer the real one than the gap without."], "values": {"formation_energy_eV_per_atom": -1.986, "energy_above_hull_meV_per_atom": 0, "cohesive_energy_eV_per_atom": 4.78, "band_gap_eV": 4.29, "gap_is_direct": false, "least_direct_gap_eV": 4.51, "density_g_per_cm3": 5.74, "volume_Å3_per_atom": 16.39, "magnetic_order": "none", "formation_energy_with_spin_orbit_eV_per_atom": -1.947, "band_gap_with_spin_orbit_eV": 4.09, "least_direct_gap_with_spin_orbit_eV": 4.31, "dimensions_of_bonding": 3, "is_polar": false, "nearest_neighbours_Å": {"P–O": 1.49, "Tl–O": 2.86}, "neighbours": {"Tl": "7 O at 2.86 to 3.23 Å [2 more O at 3.58 to 3.67 Å]", "P": "4 O (2 at 1.49, 1 at 1.61 and 1 at 1.62 Å)", "O1": "1 P at 1.49 Å and 3 Tl (1 at 2.86, 1 at 2.87 and 1 at 3.00 Å)", "O2": "1 P at 1.49 Å and 3 Tl (1 at 2.91, 1 at 2.97 and 1 at 3.00 Å)", "O3": "2 P at 1.61 and 1.62 Å (130° apart) and 1 Tl at 3.23 Å"}, "shortest_distances_of_other_pairs_Å": {"Tl–P": 3.49}, "lowest_mixture_of_other_formulas": [{"formula": "Tl3PO4", "space_group": "P6_3", "share_of_atoms": 0.533, "formation_energy_eV_per_atom": -1.68, "structure_is_from": "the Materials Project"}, {"formula": "P2O5", "space_group": "Pnma", "share_of_atoms": 0.467, "formation_energy_eV_per_atom": -2.118, "structure_is_from": "the Materials Project"}], "energy_above_that_mixture_meV_per_atom": -102}, "structure": {"cell": {"a": 6.299, "b": 4.273, "c": 13.092, "beta": 111.49}, "sites": [["Tl", "4e", 0.1861, 0.1615, 0.4103], ["P", "4e", 0.3585, 0.5068, 0.6819], ["O", "4e", 0.1457, 0.139, 0.1852], ["O", "4e", 0.3612, 0.6555, 0.5796], ["O", "4e", 0.4362, 0.7446, 0.282]], "relaxed_in": "r²SCAN", "before_relaxation": {"source": "a calculated one from the Open Quantum Materials Database", "space_group": "P2_1/c", "cell": {"a": 6.218, "b": 4.243, "c": 12.922, "beta": 111.26}, "sites": [["Tl", "4e", 0.1839, 0.1495, 0.4114], ["P", "4e", 0.3558, 0.5056, 0.6806], ["O", "4e", 0.1397, 0.1451, 0.1839], ["O", "4e", 0.3585, 0.6594, 0.5767], ["O", "4e", 0.4329, 0.7454, 0.2834]]}}, "notes_on_the_results": {"notes": ["Through its 7 O, Tl shares edges with 6 Tl and 1 P, and corners with 6 P. Through its 4 O, P shares an edge with 1 Tl, and corners with 6 Tl and 2 P (P–O–P 130°).", "Another structure of this formula, one from the Materials Project in space group P-42_1c, is level with the crystal, and its volume is about 2% smaller.", "No moments survive from a start with parallel spins.", "The band gap is indirect, from Γ to a point near k = (0.38, 0, −0.17). The least direct gap lies at a point near k = (0.32, 0, −0.18). Here k is in the reciprocal axes of the conventional cell."]}, "run_times": {"relaxation_and_ground_state": ["Our DFT code, r²SCAN single point, 2 runs (20 atoms): 11 s (24 k-points) and 21 s (36 k-points, spin-polarised) on 4 vCPUs (AMD EPYC).", "Our DFT code, r²SCAN relaxation, 2 runs (20 atoms): 10 s (120 k-points, 2 steps) and 13 s (36 k-points, 8 steps) on 16 vCPUs (AMD EPYC).", "Our DFT code, r²SCAN single point with band energies, 3 runs (20 atoms, 36 k-points): from 7 s (bands at 32 k-points) to 13 s (bands at 93 k-points) on 16 vCPUs (AMD EPYC), summing to 28 s.", "Our DFT code, r²SCAN+SOC single point with band energies, 2 runs (20 atoms, 24 k-points): 15 s (with a search for the band edges over many further k-points) and 16 s (bands at 16 k-points) on 16 vCPUs (AMD EPYC).", "Together these used 24 vCPU-minutes."]}}